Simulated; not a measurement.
{"formula": "CuHg2AlS4", "space_group": "I-4", "property": "surface energy and band edges", "of": {"face": "(1 0 3)", "terminations": ["half a plane of Hg, with S at 0.40 Å, Hg at 0.77 Å, S at 1.01 Å and Cu at 1.53 Å beneath it as cut", "half a plane of Hg, with S at 0.25 Å and Al at 0.77 Å beneath it as cut"]}, "method": {"name": "r²SCAN on a slab", "program": "dft"}, "notes": ["The cut leaves half of one plane on each side, and a face that ends in a whole plane can have very different values.", "The cut breaks 5.3 Hg–S (2.57 to 2.58 Å), 3.5 Cu–S (2.30 Å) and 1.8 Al–S (2.27 Å) bonds per nm², for the two new faces together.", "The slab's two sides differ, so its energy and stress are their means, and any pair of numbers is in the order of the terminations.", "The slab is bare and stoichiometric. A learned potential (PET-OMat) chose its cut.", "The values leave out spin–orbit coupling.", "The remaining notes are on the crystal's structure and ground state.", "r²SCAN puts Cu's and Ag's filled d levels too high, so such a compound's gap is typically 0.6 to 1.1 eV too narrow, and can close."], "caution": "Some of these results are doubtful; see the notes after them.", "values": {"mean_surface_energy_J_per_m2": null, "ionisation_energy_eV": null, "electron_affinity_eV": null}, "structure": {"cell": {"a": 5.648, "c": 10.938}, "sites": [["Cu", "2a", 0, 0, 0], ["Hg", "2b", 0, 0, 0.5], ["Hg", "2c", 0, 0.5, 0.25], ["Al", "2d", 0, 0.5, 0.75], ["S", "8g", 0.2057, 0.2531, 0.8745]], "relaxed_in": "r²SCAN", "starting_structure": "a calculated one from the Alexandria database", "slab": {"atoms": 96, "thickness_A": 18.4, "surface_cell": {"a": 10.47, "b": 11.3, "gamma": 74.4}}}, "ground_state": {"method": "r²SCAN", "program": "dft", "energy_above_hull_meV_per_atom": 16, "magnetic_order": "none"}, "notes_on_the_results": {"notes": ["As cut, the slab has an electric field inside, from a polar cut or from charge that passes between its sides, and it wasn't relaxed. Another termination of this face needn't have one. Such a field tilts a slab's levels, and makes its energy depend on its thickness. So its figures are unreliable, and none is given as a value."], "on_the_method": {"known_error": "None applies, since it gives no value."}}, "run_times": {"this_property": ["The learned potential PET-OMat, first guess at the structure, which DFT may not use (8 atoms): 17 s on 4 vCPUs (Intel Xeon).", "The learned potential PET-OMat, screening and relaxations of candidate slabs, 4 runs (at most 128 atoms): from 51 s (1 face) to 7.6 min (14 faces) on 16 vCPUs, summing to 11 min.", "r²SCAN single point, 18 runs: from 16 s (16 atoms, 99 k-points) to 6.4 min (96 atoms, 30 k-points, cell with vacuum) on 16 vCPUs, summing to 36 min.", "r²SCAN single point, 7 runs: from 22 s (8 atoms, 225 k-points) to 3.4 min (16 atoms, 650 k-points) on 4 vCPUs, summing to 9.5 min.", "r²SCAN relaxation in a fixed cell, 4 runs (cell with vacuum): from 67 s (48 atoms, 8 k-points, 6 steps) to 2.5 min (48 atoms, 9 k-points, 7 steps) on 16 vCPUs, summing to 7.5 min.", "r²SCAN single point with band energies (80 atoms, 12 k-points, bands at 14 k-points, cell with vacuum): 3.4 min on 16 vCPUs (AMD EPYC).", "r²SCAN single point with band energies (8 atoms, 5×5×5 k-mesh, bands at 1 k-point): 11 s on 4 vCPUs (AMD EPYC).", "HSE06 single point with band energies (8 atoms, 5×5×5 k-mesh, bands at 1 k-point): 32 s on 16 vCPUs (AMD EPYC).", "HSE06 single point (48 atoms, 6 k-points, cell with vacuum): 37 min on 16 vCPUs (AMD EPYC).", "Together these used 26 vCPU-hours.", "These runs were for 6 cuts of its faces together."]}}